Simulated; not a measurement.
{"formula": "Cs2TlAsF6", "space_group": "Fm-3m", "property": "spin–orbit splittings at the band edges", "method": {"name": "r²SCAN with spin–orbit coupling", "program": "dft", "known_error": "In our tests on 11 semiconductors with no atom heavier than tellurium, r²SCAN's split-off energies were typically 5% under the measured ones (in Carrier and Wei, arXiv:cond-mat/0403409), while its gaps are usually too narrow, and its spin splittings have had only one test against measurement (Sakano et al., arXiv:1205.3005)."}, "notes": ["The bands, and so the gap, were made self-consistent with spin–orbit coupling, with no atom moved.", "The crystal has an inversion, which with time reversal keeps every level twofold, so no band's spins are split.", "The remaining notes are on the crystal's structure and ground state.", "Without spin–orbit coupling, the gap in r²SCAN of a halide of Tl or Pb is typically about 10% too narrow.", "With spin–orbit coupling a gap in r²SCAN is usually too narrow, so it needn't be nearer the real one than the gap without."], "values": {"r²SCAN_gap_without_the_coupling_eV": 2.83, "r²SCAN_gap_with_the_coupling_eV": 2.24, "valence_top_at": "Γ", "conduction_bottom_at": "Γ", "valence_spin_splitting_meV": 0, "valence_spin_splitting_coefficient_α_eV_Å": 0, "conduction_split_off_energy_eV": 0.78, "conduction_spin_splitting_meV": 0, "conduction_spin_splitting_coefficient_α_eV_Å": 0}, "structure": {"cell": {"a": 9.413}, "sites": [["Cs", "8c", 0.25, 0.25, 0.25], ["Tl", "4a", 0, 0, 0], ["As", "4b", 0.5, 0.5, 0.5], ["F", "24e", 0.2817, 0, 0]], "relaxed_in": "r²SCAN", "starting_structure": "a calculated one from the Materials Project"}, "ground_state": {"method": "r²SCAN", "program": "dft", "energy_above_hull_meV_per_atom": 74, "magnetic_order": "none"}, "notes_on_the_results": {"notes": ["Without the coupling, the conduction edge at Γ is a threefold level. With it, the edge there is twofold, counting spins, and a fourfold level lies 783 meV higher, which is the split-off energy.", "Without the coupling, the valence edge isn't a threefold level that lies clear of the other bands, so it gets no split-off energy."]}, "run_times": {"this_property": ["r²SCAN+SOC single point with band energies (10 atoms, 4×4×4 k-mesh, with a search for the band edges over many further k-points): 6 s on 16 vCPUs (AMD EPYC)."]}}